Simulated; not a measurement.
{"formula": "Rb2CdCr2O8·2H2O", "space_group": "P-1", "property": "effective masses", "method": {"name": "r²SCAN without spin–orbit coupling or phonons, as the bare bands' conductivity masses, averaged over each edge's carriers at 300 K", "program": "The DFT code and BoltzTraP2 26.3.1"}, "notes": ["A carrier's mass is the harmonic mean over directions.", "The distance to the next band is the least at one k-point, among the states within 0.1 eV of the edge.", "A density-of-states mass gives the effective density of states at 300 K, and can lie under the conductivity mass where a band isn't parabolic.", "Coordinates of k are in the reciprocal axes of the conventional cell.", "The remaining notes are on the crystal's structure and ground state.", "In a chromate or an alkali metal's vanadate, the gap in r²SCAN can be too wide, as four were by 15 to 23% in our tests."], "caution": "Some of these results are doubtful; see the notes after them.", "values": {"electron_mass_mₑ": 5.4, "electron_masses_by_direction_mₑ": {"at 7° from [10−1]": 2.9, "at 6° from b": 7.4, "at 25° from [1−11]": 14}, "electron_density_of_states_mass_mₑ": 4.7, "effective_density_of_conduction_states_at_300_K_per_cm3": 2.6e+20, "conduction_bottom_at": "zone-boundary point k = (0.5, 0, 0.5)", "distance_to_the_next_conduction_band_eV": 0.05, "hole_mass_mₑ": 5.7, "hole_masses_by_direction_mₑ": {"at 19° from the normal to the ab plane": 4.2, "at 31° from [1−10]": 4.9, "at 14° from b": 12}, "hole_density_of_states_mass_mₑ": 4.5, "effective_density_of_valence_states_at_300_K_per_cm3": 2.4e+20, "valence_top_at": "zone-boundary point k = (0.5, 0.5, 0.5)", "distance_to_the_next_valence_band_eV": 0.03}, "structure": {"cell": {"a": 6.818, "b": 7.713, "c": 11.365, "alpha": 72.77, "beta": 75.24, "gamma": 69.06}, "sites": [["Rb", "2i", 0.2001, 0.2474, 0.0981], ["Rb", "2i", 0.2644, 0.73, 0.4215], ["Cd", "2i", 0.2489, 0.031, 0.7532], ["Cr", "2i", 0.2689, 0.2232, 0.4154], ["Cr", "2i", 0.2661, 0.7713, 0.0756], ["O", "2i", 0.0604, 0.3815, 0.3612], ["O", "2i", 0.1073, 0.8812, 0.1863], ["O", "2i", 0.1505, 0.6482, 0.0403], ["O", "2i", 0.19, 0.098, 0.5536], ["O", "2i", 0.2499, 0.7214, 0.7689], ["O", "2i", 0.2817, 0.3269, 0.7247], ["O", "2i", 0.3218, 0.9338, 0.9505], ["O", "2i", 0.393, 0.0792, 0.3183], ["O", "2i", 0.4315, 0.3286, 0.4256], ["O", "2i", 0.4901, 0.6336, 0.1248], ["H", "2i", 0.1544, 0.4347, 0.7064], ["H", "2i", 0.3154, 0.6299, 0.8386], ["H", "2i", 0.3431, 0.3481, 0.7866], ["H", "2i", 0.3588, 0.6923, 0.6955]], "relaxed_in": "r²SCAN", "starting_structure": "a calculated one from the Materials Project"}, "ground_state": {"method": "r²SCAN", "program": "dft", "energy_above_hull_meV_per_atom": 0, "magnetic_order": "none"}, "notes_on_the_results": {"on_the_method": {"known_error": "We have no test on bands as narrow as its electrons' and holes', whose masses depend strongly on the functional, and whose real carriers often hop as small polarons."}}, "run_times": {"this_property": ["r²SCAN single point with band energies, 4 runs (38 atoms, 18 k-points): from 20 s (bands at 56 k-points) to 72 s (bands at 302 k-points) on 16 vCPUs (AMD EPYC), summing to 3.8 min.", "BoltzTraP2, band interpolation and Boltzmann transport (38 atoms, 18 bands, 318 irreducible k-points): 6 s on 4 vCPUs (AMD EPYC).", "Together these used 61 vCPU-minutes."]}}